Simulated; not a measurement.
{"formula": "Sr2Au2Al3", "space_group": "C2/m", "property": "Bader charges", "method": {"name": "r²SCAN, with Bader's analysis of the density", "program": "our DFT code", "known_error": "In our tests on over 100 crystals, our DFT code's and VASP's mean charges of an element differed by 0.01 e in the median, and by about 0.3 e at most, in perchlorates, where our DFT code's match a calculation with all the electrons."}, "notes": ["Sites are numbered by element in the order of the structure's list, and are given only where an element's atoms differ by 0.05 e or more.", "A Bader charge is not an oxidation state: in a salt it's usually smaller, and in an alloy it also counts how the atoms share the space.", "Our own script averages the atoms' charges, and gives any maximum of the density on a bond between two like atoms of a non-metal or metalloid to those atoms.", "Electrons between the atoms, as in an electride, count as an atom's unless the density has a maximum there.", "The values leave out spin–orbit coupling."], "structure": {"cell": {"a": 11.692, "b": 4.303, "c": 7.638, "beta": 121.58}, "sites": [["Sr", "4i", 0.3656, 0, 0.2335], ["Au", "4i", 0.3622, 0, 0.787], ["Al", "2a", 0, 0, 0], ["Al", "4i", 0.1486, 0, 0.4281]], "relaxed_in": "r²SCAN", "starting_structure": "a calculated one from the Alexandria database"}, "values": {"mean_charges_e": {"Sr": 1.31, "Au": -2.66, "Al": 0.9}, "charges_of_unlike_sites_e": {"Al1": 1.04, "Al2": 0.83}, "mean_basin_volumes_Å3": {"Sr": 20.6, "Au": 35.9, "Al": 16.8}}, "ground_state": {"method": "r²SCAN", "program": "our DFT code", "energy_above_hull_meV_per_atom": 66, "magnetic_order": "none"}, "run_times": {"this_property": ["Our DFT code, r²SCAN single point with Bader charges (7 atoms, 576 k-points): 6 s on 16 vCPUs (AMD EPYC)."]}}